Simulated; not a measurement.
{"formula": "Ca2SnTe3", "space_group": "P-3m1", "property": "refractive index and optical absorption", "method": {"name": "r²SCAN+rVV10 by independent particles, moved to HSE06's gap, without excitons, local fields, phonons or spin–orbit coupling", "program": "dft", "known_error": "In our tests on 54 crystals with direct gaps over 1.2 eV, it missed the refractive index measured below the gap by 3% on average, while Abbe numbers were about a quarter too high, and absorption near the edge was often only half the measured."}, "notes": ["If p, d or f levels of Te form a band edge, spin–orbit coupling mixes them, which can brighten a weak or forbidden transition, though not one that parity forbids, and can shrink the spread between polarisations.", "The onsets share the error of HSE06's gap. In our tests on 150 semiconductors to which it gave 1 to 4 eV, HSE06 missed the measured gap by 0.3 eV on average, and was up to about 1 eV too narrow in ionic ones.", "The remaining notes are on the crystal's structure and ground state.", "The gap in r²SCAN+rVV10 is typically 20 to 30% too narrow, by our tests.", "With spin–orbit coupling a gap in r²SCAN+rVV10 is usually too narrow, so it needn't be nearer the real one than the gap without."], "caution": "Some of these results are doubtful; see the notes after them.", "structure": {"cell": {"a": 4.49, "c": 11.07}, "sites": [["Ca", "2d", "1/3", "2/3", 0.335], ["Sn", "1a", 0, 0, 0], ["Te", "1b", 0, 0, 0.5], ["Te", "2d", "1/3", "2/3", 0.8316]], "relaxed_in": "r²SCAN+rVV10", "starting_structure": "a calculated one from the Open Quantum Materials Database"}, "values": {"refractive_index_at_long_wavelengths": 3.06, "electronic_permittivity": 9.35, "refractive_index_at_589_nm": 3.79, "refractive_index_at_589_nm_by_polarisation": {"across c": 3.9, "along c": 3.54}, "birefringence_at_long_wavelengths": 0.055, "birefringence_at_589_nm": 0.36, "abbe_number": null, "onset_of_direct_absorption_at_1_per_μm_eV": 2.06, "onset_above_band_gap_eV": 0.3, "onset_of_direct_absorption_at_10_per_μm_eV": 2.39, "direct_absorption_at_589_nm_per_μm": 1.8, "efficiency_of_an_ideal_solar_cell_0.5_μm_thick_by_direct_absorption_percent": 20.2}, "ground_state": {"method": "r²SCAN+rVV10", "program": "dft", "energy_above_hull_meV_per_atom": 35, "magnetic_order": "none"}, "notes_on_the_results": {"notes": ["Every transition is moved up by 0.20 eV, which makes the least direct gap 1.76 eV, as in HSE06. That is also its band gap.", "The transition across r²SCAN+rVV10's least direct gap, at A, is weak: its Kane energy 2|p|²/m is 0.84 eV, as a mean over polarisations (0.00 across c and 2.5 along c). The first transition at that point whose mean Kane energy is 1 eV or more lies 0.33 eV higher.", "Direct absorption that is under 1 per μm, but can still matter in a thick piece, begins at the least direct gap of 1.76 eV.", "Some polarisation reaches 1 per μm at 1.93 eV, and at 2.08 eV all of them do, a spread of 0.15 eV. By axis, it is first reached at 2.08 eV across c and 1.93 eV along c.", "Up to 9 eV, the mean ε₂, smoothed by 0.1 eV, has a peak of 21 at 3.8 eV.", "Light of 589 nm lies above the direct gap, so the index there is the real part of a complex one, which we haven't tested and which can change fast with the wavelength. The mean index rises by 0.4477 from 656 to 486 nm, for an Abbe number of 6.2, which doesn't count, since the crystal absorbs at or near those wavelengths.", "Sunlight (AM1.5G) offers 20.7 mA/cm² above the band gap of 1.76 eV, of which a film 500 nm thick on a mirror, with no reflection at its front, absorbs 15.1. With only the radiative loss of a perfect absorber with that gap, a film's efficiency would be 20.2%.", "Spin–orbit coupling, which is left out, narrows the least direct gap by 0.20 eV, and may move the onsets by as much. The absorption at 589 nm could then be much stronger.", "The remaining notes are on the crystal's structure and ground state.", "Another structure of this formula, one from Alexandria in space group Immm, lies 7 meV per atom below the crystal."]}, "run_times": {"this_property": ["HSE06 single point with band energies (6 atoms, 50 k-points, bands at 3 k-points): 17 s on 16 vCPUs (AMD EPYC).", "r²SCAN+rVV10 single point with independent-particle optics (6 atoms, 144 k-points, 85 bands, k·p interpolation between the k-points): 41 s on 4 vCPUs (AMD EPYC).", "r²SCAN+rVV10 single point with independent-particle optics (6 atoms, 144 k-points, 1 k-point for the optics, 23 empty bands): 15 s on 4 vCPUs (AMD EPYC).", "Together these used 8.3 vCPU-minutes."]}}